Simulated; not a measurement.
{"formula": "BaFePuO6", "space_group": "P-31c", "property": "band gap", "method": {"name": "HSE06, without phonons or spin–orbit coupling", "program": "dft", "known_error": "We have no test on such magnets, and in our tests on four magnetic dioxides of actinides HSE06 missed the measured gap by 0.3 eV on average."}, "notes": ["The least direct gap is taken within one spin.", "HSE06's band edges were sought on its k-mesh, at points where the ground state's bands lie at or near their edges, and where its own levels pointed to a narrower gap. So a place that symmetry doesn't fix is usually taken from those bands, and is only rough.", "Excitations within a partly filled d shell can absorb light far below this gap.", "Spin–orbit coupling, which is left out, splits a partly filled f shell, and may change this gap markedly.", "Coordinates of k are in the reciprocal axes of the conventional cell.", "The remaining notes are on the crystal's structure and ground state.", "A partly filled 5f shell has several states in r²SCAN, and a calculation can end in one that is up to 0.1 eV per atom above the lowest, with another gap and another ranking of the magnetic orders.", "r²SCAN puts the filled 5f levels of plutonium too high and the empty ones too low, so the real gap may be much wider than r²SCAN's, as it was by 1.5 to 2 eV in our tests of three dioxides.", "r²SCAN+U can choose the wrong magnetic order, or give one to a crystal that really has none."], "caution": "The crystal's structure or ground state is in some doubt; see the notes after the results.", "values": {"band_gap_eV": 2.72, "gap_type": "indirect", "valence_top_at": "M", "conduction_bottom_at": "near k = (0.25, 0, 0)", "least_direct_gap_eV": 2.78, "least_direct_gap_at": "M", "band_gap_with_spin_orbit_eV": null, "sizes_of_the_largest_moments_within_atomic_spheres_μB": {"Fe": 4.01, "Pu": 1.3}}, "structure": {"cell": {"a": 5.36, "c": 11.553}, "sites": [["Ba", "2b", 0, 0, 0], ["Fe", "2c", "1/3", "2/3", 0.25], ["Pu", "2d", "2/3", "1/3", 0.25], ["O", "12i", 0.0044, 0.3775, 0.6544]], "relaxed_in": "r²SCAN+U (U = 2.5 eV on Fe)", "starting_structure": "a calculated one from the Alexandria database"}, "ground_state": {"method": "r²SCAN+U", "program": "dft", "energy_above_hull_meV_per_atom": 80, "band_gap_eV": 1.59, "band_gap_with_spin_orbit_eV": 1.29, "magnetic_order": "ferromagnetic", "kind_of_order_is_decided_in_this_method": false}, "notes_on_the_results": {"notes": ["Both edges belong to the majority spin.", "HSE06 with spin–orbit coupling isn't set up here for magnets. The change that the coupling makes in r²SCAN+U would leave a gap of 2.43 eV, but what it does to this partly filled shell there needn't hold in HSE06.", "The remaining notes are on the crystal's structure and ground state.", "The ground state's moments on plutonium are the spins alone, without the orbital moments that spin–orbit coupling brings. The real moments on plutonium, and their order, may be quite different, or they may vanish.", "The magnetic order is undecided, since the lowest states are too close to rank with confidence.", "The gap depends on the order: in r²SCAN+U and on the same k-points, another state, with opposed spins and no net moment, has a gap that is 0.07 eV wider."]}, "run_times": {"this_property": ["HSE06 single point, 2 runs (18 atoms, 32 k-points, spin-polarised): 2.0 to 3.1 min each on 16 vCPUs (Intel Xeon).", "PBEsol+U single point, 2 runs (18 atoms, 12 k-points, spin-polarised): 14 to 15 s each on 4 vCPUs (Intel Xeon).", "PBEsol+U search for the lowest filling of the orbitals (18 atoms, 12 k-points, spin-polarised, light settings): 2.5 min on 4 vCPUs (Intel Xeon).", "Together these used 93 vCPU-minutes."]}}